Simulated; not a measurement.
{"series": "Ions by the loss of Cl from HfH₃₋ₙClₙ, in the gas", "what_changes": "the number of H ligands that Cl replaces, n", "about": "These values are gathered from the members' own records, and the series may have further members that aren't given here. A pair of members is compared in the methods that have both. The methods disagree on it if two put it in opposite orders, each by more than any stated margin, and it's otherwise too close to tell if one is within that margin. Signs are counted likewise. A percentage is null where the mean size is within the margin. Agreement between methods doesn't show that they're right.", "quantities": [{"quantity": "the threshold at 0 K of dissociative attachment, with the electron on what is lost, in eV", "methods_and_checks": ["A threshold is the least energy that an electron has to bring for the parts at rest, with no barrier or resonance calculated, and a negative one means that the step gives out energy. Single points in PySCF, in a triple-zeta basis with diffuse functions (quadruple zeta for CCSD(T)), on ωB97X-D3(BJ) structures, with a shared spin–orbit shift and, unless the value is vertical, zero-point energy. A member may never have been made. Each ion has the lowest form that any start reached. Other isomers weren't searched for, and may lie lower. Thresholds of attachment aren't checked against measurements."], "members": [{"member": "e⁻ + HfH2Cl → HfH2 + Cl⁻", "note": "In ωB97M-V, HfH2 is a mixture of spins (⟨S²⟩ is 0.32, against 0.00 for a pure singlet), and no energy is corrected for that.", "ωB97M-V": 1.81, "PBE0-D3(BJ)": 1.92, "r²SCAN-D4": 1.98, "B2GP-PLYP-D3(BJ)": 2.01, "CCSD(T)": 1.86}, {"member": "e⁻ + HfHCl2 → HfHCl + Cl⁻", "note": "In ωB97M-V, HfHCl is a mixture of spins (⟨S²⟩ is 0.26, against 0.00 for a pure singlet), and no energy is corrected for that.", "ωB97M-V": 1.72, "PBE0-D3(BJ)": 1.88, "r²SCAN-D4": 1.97, "B2GP-PLYP-D3(BJ)": 1.93, "CCSD(T)": 1.78}, {"member": "e⁻ + HfCl3 → HfCl2 + Cl⁻", "note": "In the reference determinant of CCSD(T), HfCl2 is a mixture of spins (⟨S²⟩ is 0.51, against 0.00 for a pure singlet), which makes CCSD(T) and B2GP-PLYP-D3(BJ) less sure.", "ωB97M-V": 1.46, "PBE0-D3(BJ)": 1.72, "r²SCAN-D4": 1.85, "B2GP-PLYP-D3(BJ)": 1.7, "CCSD(T)": 1.57}], "agreement": {"margin": 0.05, "all methods": {"on_each_member's_sign": {"agree": 3, "disagree": 0}, "on_each_pair's_order": {"agree": 2, "disagree": 0, "too_close_to_tell": 1}}, "PBE0-D3(BJ) against ωB97M-V": {"on_each_member's_sign": {"agree": 3, "disagree": 0}, "on_each_pair's_order": {"agree": 2, "disagree": 0, "too_close_to_tell": 1}, "mean_difference": 0.177, "mean_absolute_difference_as_percent_of_the_mean_size": 10.6, "mean_absolute_difference_in_changes_between_members_as_percent_of_their_mean_size": 42.9}, "r²SCAN-D4 against ωB97M-V": {"on_each_member's_sign": {"agree": 3, "disagree": 0}, "on_each_pair's_order": {"agree": 2, "disagree": 0, "too_close_to_tell": 1}, "mean_difference": 0.27, "mean_absolute_difference_as_percent_of_the_mean_size": 16.2, "mean_absolute_difference_in_changes_between_members_as_percent_of_their_mean_size": 62.9}, "B2GP-PLYP-D3(BJ) against ωB97M-V": {"on_each_member's_sign": {"agree": 3, "disagree": 0}, "on_each_pair's_order": {"agree": 3, "disagree": 0}, "mean_difference": 0.217, "mean_absolute_difference_as_percent_of_the_mean_size": 13.0, "mean_absolute_difference_in_changes_between_members_as_percent_of_their_mean_size": 11.4}, "CCSD(T) against ωB97M-V": {"on_each_member's_sign": {"agree": 3, "disagree": 0}, "on_each_pair's_order": {"agree": 3, "disagree": 0}, "mean_difference": 0.0733, "mean_absolute_difference_as_percent_of_the_mean_size": 4.4, "mean_absolute_difference_in_changes_between_members_as_percent_of_their_mean_size": 17.1}}}, {"quantity": "the threshold at 0 K of dissociative ionisation, in eV", "methods_and_checks": ["A threshold is the least energy that an electron has to bring for the parts at rest, with no barrier or resonance calculated, and a negative one means that the step gives out energy. Single points in PySCF, in a triple-zeta basis with diffuse functions (quadruple zeta for CCSD(T)), on ωB97X-D3(BJ) structures, with a shared spin–orbit shift and, unless the value is vertical, zero-point energy. A member may never have been made. Each ion has the lowest form that any start reached. Other isomers weren't searched for, and may lie lower. The check that follows covers only the members that are marked as within it. On 16 measured thresholds of dissociative ionisation (of halomethanes, three hydrides and three carbonyls), ωB97M-V is off by a mean of 0.25 eV (2.1%), which passes the limit of 3% that was set beforehand, as do its trends."], "members": [{"member": "e⁻ + HfH2Cl → HfH2⁺ + Cl + 2 e⁻", "ωB97M-V": 12.47, "PBE0-D3(BJ)": 12.46, "r²SCAN-D4": 12.62, "B2GP-PLYP-D3(BJ)": 12.48, "CCSD(T)": 12.46}, {"member": "e⁻ + HfHCl2 → HfHCl⁺ + Cl + 2 e⁻", "ωB97M-V": 12.58, "PBE0-D3(BJ)": 12.53, "r²SCAN-D4": 12.66, "B2GP-PLYP-D3(BJ)": 12.57, "CCSD(T)": 12.58}, {"member": "e⁻ + HfCl3 → HfCl2⁺ + Cl + 2 e⁻", "ωB97M-V": 12.71, "PBE0-D3(BJ)": 12.64, "r²SCAN-D4": 12.76, "B2GP-PLYP-D3(BJ)": 12.68, "CCSD(T)": 12.71}], "agreement": {"margin": 0.05, "all methods": {"on_each_member's_sign": {"agree": 3, "disagree": 0}, "on_each_pair's_order": {"agree": 2, "disagree": 0, "too_close_to_tell": 1}}, "PBE0-D3(BJ) against ωB97M-V": {"on_each_member's_sign": {"agree": 3, "disagree": 0}, "on_each_pair's_order": {"agree": 3, "disagree": 0}, "mean_difference": -0.0433, "mean_absolute_difference_as_percent_of_the_mean_size": 0.3, "mean_absolute_difference_in_changes_between_members_as_percent_of_their_mean_size": 25.0}, "r²SCAN-D4 against ωB97M-V": {"on_each_member's_sign": {"agree": 3, "disagree": 0}, "on_each_pair's_order": {"agree": 2, "disagree": 0, "too_close_to_tell": 1}, "mean_difference": 0.0933, "mean_absolute_difference_as_percent_of_the_mean_size": 0.7, "mean_absolute_difference_in_changes_between_members_as_percent_of_their_mean_size": 41.7}, "B2GP-PLYP-D3(BJ) against ωB97M-V": {"on_each_member's_sign": {"agree": 3, "disagree": 0}, "on_each_pair's_order": {"agree": 3, "disagree": 0}, "mean_difference": -0.01, "mean_absolute_difference_as_percent_of_the_mean_size": 0.1, "mean_absolute_difference_in_changes_between_members_as_percent_of_their_mean_size": 16.7}, "CCSD(T) against ωB97M-V": {"on_each_member's_sign": {"agree": 3, "disagree": 0}, "on_each_pair's_order": {"agree": 3, "disagree": 0}, "mean_difference": -0.00333, "mean_absolute_difference_as_percent_of_the_mean_size": 0.0, "mean_absolute_difference_in_changes_between_members_as_percent_of_their_mean_size": 4.2}}}, {"quantity": "the threshold at 0 K of dissociative attachment, with the electron on what remains, in eV", "methods_and_checks": ["A threshold is the least energy that an electron has to bring for the parts at rest, with no barrier or resonance calculated, and a negative one means that the step gives out energy. Single points in PySCF, in a triple-zeta basis with diffuse functions (quadruple zeta for CCSD(T)), on ωB97X-D3(BJ) structures, with a shared spin–orbit shift and, unless the value is vertical, zero-point energy. A member may never have been made. Each ion has the lowest form that any start reached. Other isomers weren't searched for, and may lie lower. Thresholds of attachment aren't checked against measurements."], "members": [{"member": "e⁻ + HfH2Cl → HfH2⁻ + Cl", "note": "In the reference determinant of B2GP-PLYP-D3(BJ), HfH2⁻ is a mixture of spins (⟨S²⟩ is 1.10, against 0.75 for a pure doublet), which makes B2GP-PLYP-D3(BJ) less sure.", "ωB97M-V": 4.86, "PBE0-D3(BJ)": 4.86, "r²SCAN-D4": 4.92, "B2GP-PLYP-D3(BJ)": 5.01, "CCSD(T)": 4.71}, {"member": "e⁻ + HfHCl2 → HfHCl⁻ + Cl", "ωB97M-V": 4.36, "PBE0-D3(BJ)": 4.48, "r²SCAN-D4": 4.64, "B2GP-PLYP-D3(BJ)": 4.43, "CCSD(T)": 4.27}, {"member": "e⁻ + HfCl3 → HfCl2⁻ + Cl", "ωB97M-V": 3.79, "PBE0-D3(BJ)": 3.96, "r²SCAN-D4": 4.18, "B2GP-PLYP-D3(BJ)": 3.86, "CCSD(T)": 3.75}], "agreement": {"margin": 0.05, "all methods": {"on_each_member's_sign": {"agree": 3, "disagree": 0}, "on_each_pair's_order": {"agree": 3, "disagree": 0}}, "PBE0-D3(BJ) against ωB97M-V": {"on_each_member's_sign": {"agree": 3, "disagree": 0}, "on_each_pair's_order": {"agree": 3, "disagree": 0}, "mean_difference": 0.0967, "mean_absolute_difference_as_percent_of_the_mean_size": 2.2, "mean_absolute_difference_in_changes_between_members_as_percent_of_their_mean_size": 15.9}, "r²SCAN-D4 against ωB97M-V": {"on_each_member's_sign": {"agree": 3, "disagree": 0}, "on_each_pair's_order": {"agree": 3, "disagree": 0}, "mean_difference": 0.243, "mean_absolute_difference_as_percent_of_the_mean_size": 5.6, "mean_absolute_difference_in_changes_between_members_as_percent_of_their_mean_size": 30.8}, "B2GP-PLYP-D3(BJ) against ωB97M-V": {"on_each_member's_sign": {"agree": 3, "disagree": 0}, "on_each_pair's_order": {"agree": 3, "disagree": 0}, "mean_difference": 0.0967, "mean_absolute_difference_as_percent_of_the_mean_size": 2.2, "mean_absolute_difference_in_changes_between_members_as_percent_of_their_mean_size": 7.5}, "CCSD(T) against ωB97M-V": {"on_each_member's_sign": {"agree": 3, "disagree": 0}, "on_each_pair's_order": {"agree": 3, "disagree": 0}, "mean_difference": -0.0933, "mean_absolute_difference_as_percent_of_the_mean_size": 2.2, "mean_absolute_difference_in_changes_between_members_as_percent_of_their_mean_size": 10.3}}}]}